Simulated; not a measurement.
{"formula": "Sr3W5N12", "space_group": "Ia-3d", "property": "orbital make-up of the electronic states", "method": {"name": "r²SCAN, with Löwdin's projections of the states", "program": "our DFT code", "known_error": "In our tests on 61 crystals, our DFT code and VASP agreed within 0.05 eV on a centre and 1 point on a share nine times in ten, but another choice of orbitals often changes a share by 10 to 60% of itself, and typically moves a centre by 0.1 eV, or by 0.3 for an early metal's d and 0.7 for a metal's p."}, "notes": ["Our DFT code projects the states on free atoms' orbitals, made orthogonal by Löwdin's method, and our own script averages over energy, so counts and shares are approximate.", "A shell's centre is the mean energy of the middle 80% of its filled states, over all its element's atoms, and its marks are the means around their 10% and 90% points. Its count includes its share of the bonds, so a formally empty shell has one too.", "What a shell has below the lowest energy that is counted, as in the 2s bands of N, O and F, is left out, so its count can be short.", "Energies are from the valence-band top, and states are counted down to −12 eV. A shell may have gaps between its marks, so its centre is a mean and needn't be a level. Weight in a distant band can pull a mark far out, and the centre too.", "The shares of the highest filled and the lowest empty state are means over any states that are degenerate with them. Those within 0.3 eV can differ, since a flatter band nearby can outweigh that state.", "The rest of the states lies in shells that aren't named, such as most elements' outer s, or in no orbital, as between the atoms. Most metals' empty p shells aren't projected on, so their neighbours' counts and shares take in part of that weight.", "The empty d shell of Sr is projected on for the shares, and not for the counts.", "The d shell of Sr is wide enough to take in part of the neighbours' states, so its weight in the filled states can be too high.", "These states are calculated without spin–orbit coupling, which would split W 5d.", "The remaining notes are on the crystal's structure and ground state.", "The gap in r²SCAN is typically 20 to 30% too narrow, by our tests."], "structure": {"cell": {"a": 13.057}, "sites": [["Sr", "24c", 0.125, 0, 0.25], ["W", "16a", 0, 0, 0], ["W", "24d", 0.375, 0, 0.25], ["N", "96h", 0.0372, 0.0412, 0.645]], "relaxed_in": "r²SCAN", "starting_structure": "a calculated one from the Open Quantum Materials Database"}, "values": {"filled_shells": {"W 5d": {"electrons_per_atom": 3.4, "centre_eV": -3.77, "lower_mark_eV": -5.2, "upper_mark_eV": -1.5}, "N 2p": {"electrons_per_atom": 4.2, "centre_eV": -2.47, "lower_mark_eV": -5.0, "upper_mark_eV": -0.3}}, "shares_within_0.3_eV_of_the_valence_band_top_percent": {"N 2p": 90, "Sr 4d": 4, "W 5d": 3, "the rest": 3}, "shares_within_0.3_eV_of_the_conduction_band_bottom_percent": {"W 5d": 82, "N 2p": 12, "Sr 4d": 2, "the rest": 3}, "shares_of_the_highest_filled_state_percent": {"N 2p": 95, "Sr 4d": 3, "the rest": 2}, "shares_of_the_lowest_empty_state_percent": {"W 5d": 94, "N 2p": 4, "Sr 4d": 2, "the rest": 1}}, "ground_state": {"method": "r²SCAN", "program": "our DFT code", "energy_above_hull_meV_per_atom": 6, "magnetic_order": "none"}, "run_times": {"this_property": ["Our DFT code, r²SCAN single point with density of states, 2 runs (80 atoms, 3×3×3 k-mesh, 6×6×6 k-mesh for the density of states): 3.1 to 4.0 min each on 16 vCPUs (Intel Xeon).", "Of these, the runs added for the analysis of the shells (methods run: r²SCAN) used 50 vCPU-minutes.", "Of these, the runs added for the analysis of the band edges (methods run: r²SCAN) used 64 vCPU-minutes.", "A calculation may also rest on runs that weren't added for it."]}}